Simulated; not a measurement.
{"formula": "Sc2Ni2Si3", "space_group": "Cmcm", "property": "relaxed structure and formation energy", "method": {"name": "r²SCAN", "program": "dft", "known_error": "On alloys and other crystals with few anions or none in our tests, it missed measured formation enthalpies by 0.05 eV per atom and volumes by 1.5% on average. Its competing phases and elements may have used any of our builds. Put on one zero, their energies agreed within 0.13 meV per atom in nine of ten, but about one magnetic run in fifty ended in another state."}, "notes": ["A learned potential took the relaxation's first steps, and DFT finished it. No distortion of lower symmetry was looked for, except any that an order of spins or orbitals brings, so the crystal may be unstable against one.", "The hull is built from a list of measured and predicted phases of these elements, in the same method. Most of those were relaxed by a learned potential and then loosely by DFT, which in a few left the potential's cell as it was.", "In our tests the cohesive energies of 22 transition metals missed by 0.4 eV per atom on average, and a compound carries its elements' errors in proportion.", "The states at the Fermi level are averaged over about 0.1 eV.", "A label such as Sc1 counts that element's sites, in the structure's order.", "The formation energy is relative to hcp Sc (ferromagnetic in r²SCAN, unlike the real metal; the moments lower that metal by about 40 meV per Sc atom), ferromagnetic fcc Ni and diamond Si.", "Our list of phases has no other structure of this formula, so none was compared."], "structure": {"cell": {"a": 3.865, "b": 16.506, "c": 6.427}, "sites": [["Sc", "4c", 0, 0.051, 0.25], ["Sc", "4c", 0, 0.8429, 0.25], ["Ni", "8f", 0, 0.3038, 0.553], ["Si", "4c", 0, 0.2238, 0.25], ["Si", "8f", 0, 0.4347, 0.0653]], "relaxed_in": "r²SCAN", "before_relaxation": {"source": "a calculated one from the Alexandria database", "space_group": "Cmcm", "cell": {"a": 3.882, "b": 16.63, "c": 6.458}, "sites": [["Sc", "4c", 0, 0.0514, 0.25], ["Sc", "4c", 0, 0.8433, 0.25], ["Ni", "8f", 0, 0.3044, 0.5528], ["Si", "4c", 0, 0.2237, 0.25], ["Si", "8f", 0, 0.435, 0.0653]]}}, "values": {"formation_energy_eV_per_atom": -0.828, "energy_above_hull_meV_per_atom": 15, "cohesive_energy_eV_per_atom": 5.31, "band_gap_eV": 0.0, "states_at_fermi_level_per_eV_per_atom": 0.43, "unenhanced_sommerfeld_coefficient_mJ_per_K2_per_mol_of_atoms": 1.01, "density_g_per_cm3": 4.72, "volume_Å3_per_atom": 14.64, "magnetic_order": "none", "dimensions_of_bonding": 3, "is_polar": false, "nearest_neighbours_Å": {"Ni–Si": 2.29, "Sc–Si": 2.73}, "neighbours": {"Sc1": "9 Si (4 at 2.81, 1 at 2.85 and 4 at 2.97 Å), 4 Ni at 3.33 Å and 5 Sc (1 at 3.43, 2 at 3.63 and 2 at 3.66 Å)", "Sc2": "6 Si (4 at 2.73 and 2 at 2.76 Å), 6 Ni (2 at 2.73 and 4 at 2.82 Å) and 3 Sc (1 at 3.43 and 2 at 3.66 Å) [2 more Si at 3.40 Å]", "Ni": "4 Si (1 at 2.29 and 3 at 2.35 Å), 3 Ni (1 at 2.53 and 2 at 2.71 Å) and 3 Sc (1 at 2.73 and 2 at 2.82 Å)", "Si1": "6 Ni at 2.35 Å and 3 Sc (2 at 2.76 and 1 at 2.85 Å)", "Si2": "1 Ni at 2.29 Å, 2 Si at 2.31 and 2.37 Å and 6 Sc (2 at 2.73, 2 at 2.81 and 2 at 2.97 Å)"}, "lowest_mixture_of_other_formulas": [{"formula": "Sc3Ni2Si4", "space_group": "Pnma", "share_of_atoms": 0.643, "formation_energy_eV_per_atom": -0.863, "structure_is_from": "the Materials Project"}, {"formula": "ScNi2Si2", "space_group": "I4/mmm", "share_of_atoms": 0.357, "formation_energy_eV_per_atom": -0.806, "structure_is_from": "the Materials Project"}], "energy_above_that_mixture_meV_per_atom": 15}, "notes_on_the_results": {"notes": ["The relaxed crystal is itself among the listed phases, one from Alexandria.", "No lower state came from starting with parallel or opposed spins."]}, "run_times": {"relaxation_and_ground_state": ["The learned potential PET-OMat, first guess at the structure, which DFT may not use (14 atoms): 10 s on 4 vCPUs (AMD EPYC).", "r²SCAN single point, 9 runs (14 atoms): from 11 s (200 k-points, light settings) to 30 s (162 k-points, spin-polarised, light settings) on 4 vCPUs (AMD EPYC), summing to 2.7 min.", "r²SCAN single point, 4 runs: from 9 s (14 atoms, 450 k-points) to 32 s (28 atoms, 96 k-points, spin-polarised, light settings) on 16 vCPUs (AMD EPYC), summing to 71 s.", "r²SCAN relaxation (14 atoms, 200 k-points, 5 steps): 12 s on 16 vCPUs (AMD EPYC).", "r²SCAN single point with band energies (14 atoms, 240 k-points, bands at 217 k-points): 14 s on 16 vCPUs (AMD EPYC).", "Together these used 37 vCPU-minutes."]}}